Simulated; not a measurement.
{"formula": "Sc2NiAuC", "space_group": "P4/mmm", "property": "optical response and colour of a metal", "method": {"name": "r²SCAN", "program": "dft", "known_error": "In our tests on 21 metals, its reflectance near 633 nm missed the measured one by 4 percentage points in the median, but by 19 to 28 in copper, TiN and AuAl₂, and in an earlier test by 38 in VN."}, "notes": ["The spectrum is that of independent particles, without local fields or spin–orbit coupling. The free electrons' damping isn't calculated, but taken as 0.1 eV. The transitions between bands are smeared by 0.1 eV, and their lifetimes, which would smooth peaks and dips, are left out.", "A reflectance is a flat surface's at normal incidence, and the colour is that of its mirror reflection in daylight. They and ε are means over polarisations. The film is free-standing and has that mean ε, and the sunlight is AM1.5G. The sphere is far smaller than the wavelength, and a value for a range is a mean over photon energy. The dip is the lowest clear local minimum from 390 to 750 nm, and its place is only rough.", "r²SCAN puts the filled d bands of Au too high, so any transitions from them begin too low, in a true metal by some tenths of an eV.", "The lowest plasmon is taken as the first energy at which ε₁ rises through zero with an ε₂ under 2, or under 5 if that zero is sharp. The strongest peak of energy loss can lie far higher. Over 8 eV ε₁ often grazes zero, so the plasmon can be many eV wide, and another zero could have counted. Its energy hasn't been tested against measurement."], "values": {"unscreened_plasma_energy_of_free_electrons_eV": 4.53, "least_unscreened_plasma_energy_over_polarisations_eV": 4.12, "polarisation_of_plasmon_and_onset": "along c", "lowest_plasmon_eV": 12.04, "interband_onset_eV": null, "reflectance_percent": {"450 nm": 42, "550 nm": 49, "633 nm": 45, "650 nm": 45}, "permittivity_at_633_nm": {"ε1": 2.2, "ε2": 14}, "dip_in_reflectance": {"wavelength_nm": 650, "reflectance_percent": 45}, "interband_ε2": {"0.5 eV": 31, "0.75 eV": 27, "1 eV": 20, "1.25 eV": 16, "1.5 eV": 15, "2 eV": 14, "3 eV": 8.7, "5 eV": 7.7}, "colour_CIELAB": {"L*": 75, "a*": -5, "b*": 6, "C*": 8}, "sunlight_absorbed_by_an_opaque_piece_percent": 46, "daylight_through_a_10_nm_film_percent": 31, "width_of_hyperbolic_range_eV": 0.0, "absorption_of_a_small_sphere_in_water_um2_per_um3": {"400 to 700 nm": 21, "700 to 1350 nm": 8.3}, "mean_interband_ε2_from_800_to_2500_nm": 21}, "structure": {"cell": {"a": 4.567, "c": 3.671}, "sites": [["Sc", "2e", 0, 0.5, 0.5], ["Ni", "1a", 0, 0, 0], ["Au", "1c", 0.5, 0.5, 0], ["C", "1b", 0, 0, 0.5]], "relaxed_in": "r²SCAN", "starting_structure": "a calculated one from the Alexandria database"}, "ground_state": {"method": "r²SCAN", "program": "dft", "energy_above_hull_meV_per_atom": 13, "magnetic_order": "none"}, "notes_on_the_results": {"notes": ["The free electrons' plasma energy is 4.53 eV (4.1 across c and 5.3 along c). The plasmon is given for light polarised along c, where the crystal conducts best. That polarisation's ε₁ first rises through zero at 1.78 eV, but with an ε₂ of 13 that is too damped to count as a plasmon. The lowest zero that is sharp, or has little loss, is the plasmon at 12.04 eV.", "For light polarised along c, the ε₂ of the transitions between bands is already over 1 at 0.3 eV, the lowest energy that is looked at, so no onset is given. A clear window, in which it stays under 1 just above the plasmon, is looked for only where the plasmon lies under 5 eV.", "At 633 nm, depending on the polarisation, it reflects 44% across c and 48% along c, a contrast of 4 points.", "Between 0.5 and 5 eV, a small sphere of it in water absorbs with its most prominent peak at 3.44 eV, where its cross-section for each volume is 38 μm² per μm³ and ε is −0.34 + 6.6i for the polarisation that absorbs most. By 5 eV that cross-section has risen further, to 46. The sphere's plasmon needs ε₁ near −3.5 and a small ε₂.", "From 2.06 eV to 2.58 eV, ε₁ is negative for one polarisation and positive for another, and that is the widest of several such stretches. But to count as hyperbolic it has to be larger in size than ε₂ in both, and no such range is 0.05 eV wide. Within that stretch it comes nearest at 2.14 eV, where ε is 1.3 + 15i across c and −1.4 + 16i along c."]}, "run_times": {"this_property": ["r²SCAN single point with independent-particle optics (5 atoms, 768 k-points, 384-point k-mesh for the optics, 73 bands, k·p interpolation between the k-points): 39 s on 4 vCPUs (AMD EPYC)."]}}